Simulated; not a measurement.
{"formula": "CuPtWO6", "space_group": "Pc", "property": "relaxed structure and formation energy", "method": {"name": "r²SCAN+U (U = 3 eV on Cu and 3 eV on W)", "program": "dft", "known_error": "On oxides, oxysalts and halides of mono- and divalent Cu in our tests, each left out of the fit of its elements' energies, it missed measured formation enthalpies by 0.02 eV per atom on average. Its competing phases and elements may have used any of our builds. Put on one zero, their energies agreed within 0.13 meV per atom in nine of ten, but about one magnetic run in fifty ended in another state."}, "notes": ["A learned potential took the relaxation's first steps, and DFT finished it. No distortion of lower symmetry was looked for, except any that an order of spins or orbitals brings, so the crystal may be unstable against one.", "The values with spin–orbit coupling rest on a further run, with no atom moved and the spins started along c. All the others leave it out.", "The hull is built from a list of measured and predicted phases of these elements, in the same method. Most of those were relaxed by a learned potential and then loosely by DFT, which in a few left the potential's cell as it was.", "The energies of the metals with a U, and of O₂, F₂ and Cl₂, each have a shift that is fitted to measured formation enthalpies.", "A label such as O1 counts that element's sites, in the structure's order.", "The formation energy is relative to Cu's fitted energy, fcc Pt, W's fitted energy and O₂'s fitted energy.", "Our list of phases has no other structure of this formula, so none was compared.", "Its gap is called direct or indirect in the zone of the magnetic cell, which is twice as large as the crystal's primitive cell and folds its bands.", "The formation energy isn't corrected for spin–orbit coupling.", "In our tests on ten oxides and oxychlorides of divalent Cu, the gap in r²SCAN with a U missed measured ones by 0.4 eV on average, and was from 1.0 too narrow to 0.4 too wide.", "r²SCAN+U can choose the wrong magnetic order, or give one to a crystal that really has none.", "Where Cu is beyond divalent, the gap and the moments can be false: r²SCAN with a U gave both to LaCuO₃, whose films are paramagnetic metals (Wang et al., arXiv:2504.07369, 2025).", "With a U, an order of the d orbitals can distort a crystal far more than it really does."], "caution": "Some of these results are doubtful; see the notes after them.", "values": {"formation_energy_eV_per_atom": -1.334, "energy_above_hull_meV_per_atom": 70, "band_gap_eV": 1.28, "gap_is_direct": true, "least_direct_gap_eV": 1.28, "density_g_per_cm3": 9.09, "volume_Å3_per_atom": 10.93, "magnetic_order": "antiferromagnetic", "kind_of_order_is_decided_in_this_method": true, "net_moment_μB_per_formula_unit": 0.0, "band_gap_with_spin_orbit_eV": 1.2, "dimensions_of_bonding": 3, "is_polar": true, "nearest_neighbours_Å": {"W–O": 1.85, "Cu–O": 1.94, "Pt–O": 1.95}, "neighbours": {"Cu": "6 O at 1.94 to 2.25 Å [CuO₆ octahedron, uneven bonds, angles 76 to 102°]", "Pt": "6 O (1 at 1.95, 2 at 1.99 and 3 at 2.01 Å) [PtO₆ octahedron, angles 75 to 102°]", "W": "6 O at 1.85 to 2.00 Å [WO₆ octahedron, angles 78 to 99°]", "O1, O2, O3, O5 and O6": "1 W at 1.89 to 2.00 Å, 1 Cu at 1.94 to 2.14 Å and 1 Pt at 1.99 to 2.01 Å", "O4": "1 W at 1.85 Å, 1 Pt at 1.95 Å (W–O–Pt 141°) and 1 Cu at 2.25 Å"}, "shortest_distances_of_other_pairs_Å": {"Cu–W": 3.03, "Cu–Pt": 3.03, "Pt–W": 3.11}, "lowest_mixture_of_other_formulas": [{"formula": "CuWO4", "space_group": "P-1", "share_of_atoms": 0.667, "formation_energy_eV_per_atom": -1.744, "structure_is_from": "the Materials Project"}, {"formula": "PtO2", "space_group": "Pnnm", "share_of_atoms": 0.333, "formation_energy_eV_per_atom": -0.724, "structure_is_from": "the Materials Project"}], "energy_above_that_mixture_meV_per_atom": 70}, "structure": {"cell": {"a": 4.626, "b": 4.642, "c": 10.158, "beta": 115.61}, "sites": [["Cu", "2a", 0, 0.2504, 0], ["Pt", "2a", 0.3257, 0.2359, 0.3307], ["W", "2a", 0.6668, 0.2601, 0.6694], ["O", "2a", 0.0201, 0.0716, 0.8258], ["O", "2a", 0.3202, 0.4413, 0.5042], ["O", "2a", 0.3793, 0.0267, 0.1722], ["O", "2a", 0.6066, 0.4718, 0.8104], ["O", "2a", 0.6952, 0.0695, 0.5059], ["O", "2a", 0.9656, 0.433, 0.1639]], "relaxed_in": "r²SCAN+U (U = 3 eV on Cu and 3 eV on W)", "before_relaxation": {"source": "a calculated one from the Alexandria database", "space_group": "P4_2nm", "cell": {"a": 4.691, "c": 9.288}, "sites": [["Cu", "2a", 0, 0, 0], ["Pt", "2a", 0, 0, 0.3323], ["W", "2a", 0, 0, 0.6703], ["O", "4c", 0.1878, 0.1878, 0.5067], ["O", "4c", 0.1987, 0.1987, 0.8228], ["O", "4c", 0.2009, 0.2009, 0.1678]]}}, "notes_on_the_results": {"notes": ["The crystal's relaxation began in space group P4_2nm with 18 atoms in the primitive cell, and didn't keep that symmetry.", "Through its 6 O, Cu shares edges with 1 Pt and 1 W, and corners with 4 Pt and 4 W. Through its 6 O, Pt shares edges with 1 Cu and 1 W, and corners with 4 Cu and 4 W. Through its 6 O, W shares edges with 1 Cu and 1 Pt, and corners with 4 Cu and 4 Pt.", "Occupations of the d shells' natural orbitals, out of 1 for each spin, with U = 3 eV on Cu and 3 eV on W: Cu, majority 1.00, 0.99 × 3, 0.98 and minority 1.00, 0.99 × 2, 0.98, 0.30; W, 0.39, 0.38, 0.37, 0.36, 0.30 in both spins.", "The electrons with a U may settle in several states, and this is the lowest that a search found in this cell. The orbitals with a U have less symmetry than the starting structure, and the atoms were free to follow."]}, "run_times": {"relaxation_and_ground_state": ["The learned potential PET-MAD, first guess at the structure, which DFT may not use (18 atoms): 13 s on 4 vCPUs (AMD EPYC).", "r²SCAN+U single point, 10 runs: from 11 s (18 atoms, 48 k-points, light settings) to 43 s (36 atoms, 12 k-points, spin-polarised, light settings) on 4 vCPUs (AMD EPYC), summing to 4.4 min.", "r²SCAN+U single point, 15 runs (spin-polarised): from 13 s (18 atoms, 48 k-points, light settings) to 74 s (36 atoms, 96 k-points) on 16 vCPUs (AMD EPYC), summing to 7.2 min.", "r²SCAN+U search for the lowest filling of the orbitals, 3 runs (spin-polarised, light settings): from 27 s (36 atoms, 8 k-points) to 4.2 min (18 atoms, 18 k-points) on 4 vCPUs (AMD EPYC), summing to 6.3 min.", "r²SCAN+U relaxation, 2 runs (18 atoms, spin-polarised): 28 s (48 k-points, 7 steps) and 39 s (100 k-points, 8 steps) on 16 vCPUs (AMD EPYC).", "r²SCAN+U single point with band energies, 3 runs (36 atoms, spin-polarised): from 33 s (20 k-points, bands at 14 k-points) to 2.0 min (96 k-points, bands at 66 k-points) on 16 vCPUs (AMD EPYC), summing to 4.3 min.", "r²SCAN+U+SOC single point with band energies (36 atoms, 20 k-points, bands at 14 k-points): 72 s on 16 vCPUs (AMD EPYC).", "Together these used 4.4 vCPU-hours."]}}